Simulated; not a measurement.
{"formula": "PbFeO(BO3)", "space_group": "Pnma", "property": "the elastic constants, and the bulk, shear and Young's moduli", "method": {"name": "small strains, starting from the crystal as relaxed in r²SCAN+U (U = 2.5 eV on Fe)", "program": "our DFT code", "run_in": "r²SCAN+U", "as_run": ["Our DFT code strained the relaxed crystal, in r²SCAN+U."], "by_quantity": ["bulk modulus: r²SCAN+U, Hill's mean"], "in_general": "The cell is strained slightly along each independent direction, its atoms are relaxed, and the elastic constants are read from the stresses, in the ground state's own method and magnetic order. The moduli are Hill's means for a dense polycrystal at 0 K. They say how a perfect crystal gives at first, and nothing of when it yields or breaks. Our DFT code, VASP or ABINIT gives the forces and stresses, and our own scripts fit the constants to them. Outside our DFT code they also relax the atoms, and they correct VASP's stress for its cutoff."}, "notes": ["Our DFT code strained the relaxed crystal, in r²SCAN+U."], "caution": "Some of these results are doubtful; see the notes after them.", "values": {"bulk_modulus_in_GPa": 72, "shear_modulus_in_GPa": 37, "Young's_modulus_in_GPa": 95}, "structure": {"cell": {"a": 7.125, "b": 6.01, "c": 8.301}, "sites": [["Pb", "4c", 0.0704, 0.25, 0.3584], ["Fe", "4a", 0, 0, 0], ["B", "4c", 0.2801, 0.25, 0.7677], ["O", "4c", 0.1802, 0.25, 0.9098], ["O", "4c", 0.3981, 0.25, 0.382], ["O", "8d", 0.168, 0.5513, 0.1969]], "relaxed_in": "r²SCAN+U (U = 2.5 eV on Fe)", "starting_structure": "a measured one from the Crystallography Open Database"}, "notes_on_the_results": {"notes": ["Elastic constants in GPa (atoms relaxed under strains of about 1%, x along a and y in the plane of a and b): C₁₁ = 64.4, C₁₂ = 41.9, C₁₃ = 68.8, C₂₂ = 201, C₂₃ = 78.8, C₃₃ = 115, C₄₄ = 70.5, C₅₅ = 61.7, C₆₆ = 48.3.", "A polycrystal, by Hill's mean: bulk modulus 72.0 GPa, shear modulus 37.1 GPa, Young's modulus 95.0 GPa, Poisson's ratio 0.28. The crystal is so anisotropic that the mean is only a rough guide, since Reuss's and Voigt's bounds put the bulk modulus between 59.6 and 84.4 GPa and the shear modulus between 25.3 and 48.8 GPa."]}, "run_times": {"this_calculation": ["Our DFT code, r²SCAN+U relaxation in a fixed cell for the elastic constants, 7 runs (28 atoms, 60 k-points, spin-polarised): from 27 s (1 step) to 93 s (5 steps) on 16 vCPUs, summing to 6.2 min."]}}